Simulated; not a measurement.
{"formula": "MnMoO4", "space_group": "I-4", "property": "relaxed structure and formation energy", "method": {"name": "r²SCAN+U+rVV10 (U = 1.7 eV on Mn and 2.7 eV on Mo)", "program": "dft", "known_error": "On oxides and halides with a U in our tests, it missed measured formation enthalpies by 0.03 eV per atom and volumes by 2% on average. Its competing phases and elements may have used any of our builds. Put on one zero, their energies agreed within 0.13 meV per atom in nine of ten, but about one magnetic run in fifty ended in another state."}, "notes": ["The hull is built from a list of measured and predicted phases of these elements, in the same method. Most of those were relaxed by a learned potential and then loosely by DFT, which in a few left the potential's cell as it was.", "The energies of the metals with a U, and of O₂, F₂ and Cl₂, each have a shift that is fitted to measured formation enthalpies.", "The formation energy is relative to Mn's fitted energy, Mo's fitted energy and O₂'s fitted energy.", "Its gap is called direct or indirect in the zone of the magnetic cell, which is twice as large as the crystal's primitive cell and folds its bands.", "In our tests on oxides of divalent Mn or Ni, the gap in r²SCAN with a U was mostly too narrow, by up to 1.8 eV.", "r²SCAN+U+rVV10 can choose the wrong magnetic order, or give one to a crystal that really has none."], "caution": "Some of these results are doubtful; see the notes after them.", "values": {"formation_energy_eV_per_atom": -1.9, "energy_above_hull_meV_per_atom": 168, "band_gap_eV": 3.45, "gap_is_direct": false, "least_direct_gap_eV": 3.52, "density_g_per_cm3": 2.18, "volume_Å3_per_atom": 27.34, "magnetic_order": "antiferromagnetic", "kind_of_order_is_decided_in_this_method": true, "net_moment_μB_per_formula_unit": 0.0, "dimensions_of_bonding": 3, "is_polar": false, "nearest_neighbours_Å": {"Mo–O": 1.76, "Mn–O": 2.0}, "neighbours": {"Mn": "4 O at 2.00 Å [MnO₄ tetrahedron]", "Mo": "4 O at 1.76 Å [MoO₄ tetrahedron]", "O": "1 Mo at 1.76 Å and 1 Mn at 2.00 Å (Mo–O–Mn 178°)"}, "shortest_distances_of_other_pairs_Å": {"Mn–Mo": 3.76}, "lowest_mixture_of_other_formulas": [{"formula": "Mn2O3", "space_group": "Pbca", "share_of_atoms": 0.417, "formation_energy_eV_per_atom": -2.019, "structure_is_from": "the Materials Project"}, {"formula": "MoO3", "space_group": "P2_1/c", "share_of_atoms": 0.333, "formation_energy_eV_per_atom": -1.882, "structure_is_from": "the Materials Project"}, {"formula": "MoO2", "space_group": "P4_2/mnm", "share_of_atoms": 0.25, "formation_energy_eV_per_atom": -2.067, "structure_is_from": "the Materials Project"}], "energy_above_that_mixture_meV_per_atom": 86}, "measured": ["Measured on MnMoO4 (α, C2/m): density 4.05 g/cm³ (297 K, pycnometry).", "Measured on MnMoO4 (C2/m): density 4.05 g/cm³.", "Measured on MnMoO4 (C2/m): formation enthalpy -290.7 kcal/mol (298 K).", "Measured on MnMoO4 (C2/m): formation enthalpy -1190 kJ/mol, or -2.06 eV/atom (298 K, thermochemical tables).", "Measured on MnMoO4 (C2/m): formation enthalpy -284.8 kcal/mol (298 K, solution calorimetry).", "Measured on MnMoO4 (C2/m): volume 14.23 Å³/atom (diffraction)."], "structure": {"cell": {"a": 6.145, "c": 8.688}, "sites": [["Mn", "2a", 0, 0, 0], ["Mo", "2c", 0, 0.5, 0.25], ["O", "8g", 0.0057, 0.2657, 0.1328]], "relaxed_in": "r²SCAN+U+rVV10 (U = 1.7 eV on Mn and 2.7 eV on Mo)", "before_relaxation": {"source": "a calculated one from the Alexandria database", "space_group": "I-4", "cell": {"a": 6.004, "c": 9.014}, "sites": [["Mn", "2a", 0, 0, 0], ["Mo", "2c", 0, 0.5, 0.25], ["O", "8g", 0.0599, 0.264, 0.1348]]}}, "notes_on_the_results": {"notes": ["DFT reaches this structure both by itself and after a learned potential has taken the relaxation's first steps. No distortion of lower symmetry was looked for, except any that an order of spins or orbitals brings, so the crystal may be unstable against one.", "The crystal's structure is within 0.1 Å of space group F-43m.", "Through its 4 O, Mn shares corners with 4 Mo. Through its 4 O, Mo shares corners with 4 Mn.", "The crystal lies 168 meV per atom above another structure of this formula, one from the Materials Project in space group P2/c. That structure has a formation energy of −2.068 eV per atom and 11.3 Å³ per atom, and is listed with 12 atoms in its primitive cell. On its own mesh of k-points, that structure's gap is 1.7 eV in r²SCAN+U+rVV10 (a full calculation may find another magnetic order, and a gap that differs by about 1 eV).", "The MoO₃ in the mixture lies 24 meV per atom below a measured form, which is in space group Pnma (COD 9014987).", "Another structure of this formula, a measured one (COD 1527061) in space group C2/m, lies 120 meV per atom below the crystal.", "Occupations of the d shells' natural orbitals, out of 1 for each spin, with U = 1.7 eV on Mn and 2.7 eV on Mo: Mn, majority 0.99 × 2, 0.98 × 3 and minority 0.07 × 3, 0.04 × 2; Mo, 0.40 × 2, 0.39, 0.38 × 2 in both spins."]}, "run_times": {"relaxation_and_ground_state": ["The learned potential PET-OMat, first guess at the structure, which DFT may not use (6 atoms): 9 s on 4 vCPUs (Intel Xeon).", "r²SCAN+U+rVV10 single point, 5 runs (spin-polarised): from 8 s (6 atoms, 4×4×4 k-mesh, light settings) to 20 s (6 atoms, 4×4×4 k-mesh) on 4 vCPUs, summing to 75 s.", "r²SCAN+U+rVV10 single point (12 atoms, 32 k-points, spin-polarised, light settings): 8 s on 16 vCPUs (AMD EPYC).", "r²SCAN+U+rVV10 relaxation, 4 runs (6 atoms, 4×4×4 k-mesh, spin-polarised): from 13 s (4 steps) to 86 s (16 steps) on 4 vCPUs, summing to 2.7 min.", "r²SCAN+U+rVV10 relaxation, 3 runs (spin-polarised): from 13 s (6 atoms, 6×6×6 k-mesh, 2 steps) to 34 s (12 atoms, 30 k-points, 16 steps) on 16 vCPUs (AMD EPYC), summing to 62 s.", "r²SCAN+U+rVV10 single point with band energies, 2 runs (12 atoms, 108 k-points, spin-polarised): 20 s (bands at 33 k-points) and 36 s (bands at 77 k-points) on 16 vCPUs (AMD EPYC).", "Together these used 50 vCPU-minutes."]}}